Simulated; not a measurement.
{"title": "P(SiH₃)₃(g) → P(SiH₃)₂* + SiH₃*, at whichever two nearby dimer atoms give the lowest path (bare Si and bare Si) on Si(001)-2×1", "sort": "dissociative adsorption", "process": "epitaxy on Si from the vapour, or its doping, pretreatment or contamination", "equation": "P(SiH₃)₃(g) → P(SiH₃)₂* + SiH₃*", "surface": "Si(001)-2×1: rows of dimers, eight to a cell. It is clean. The site is whichever two nearby dimer atoms give the lowest path (Si and Si), which are bare. In the equation, * marks a group on the surface.", "molecules": ["trisilylphosphine"], "series": [{"series": "dissociative adsorption, as the reaction changes (crystal: Si; face: (001)-2×1; cover of the other sites: none; at whichever two nearby dimer atoms give the lowest path (bare Si and bare Si))", "what_changes": "the reaction", "here": "P(SiH₃)₃(g) → P(SiH₃)₂* + SiH₃*"}, {"series": "dissociative adsorption, as the crystal changes (reaction: P(SiH₃)₃(g) → P(SiH₃)₂* + SiH₃*; face: (001)-2×1; cover of the other sites: none; site: whichever two nearby dimer atoms give the lowest path)", "what_changes": "the crystal", "here": "Si, at whichever two nearby dimer atoms give the lowest path (bare Si and bare Si)"}], "method": {"slab": "The slab has 7 atomic layers, and was built at the bulk's r²SCAN+rVV10 lattice constants. Its lowest two layers are held, as is the underside's ending of H. The top's reconstruction and cover were chosen, and weren't tested against others. For this record DFT relaxed all but the 64 held atoms of the slab's 144 (Si₁₁₂H₃₂), in a periodic cell of 15.37 by 15.37 Å at 90° (2.36 nm²) that is 27.5 Å high.", "dft": "Plane-wave PAW DFT in our DFT code, with a cutoff of 510 eV (around which the plane waves fade out), the single k-point (0.25, 0.25), Gaussian smearing of 0.02 eV and a dipole correction. Each gas is one molecule in a box, at the same cutoff. Structures were converged on r²SCAN+rVV10's own forces, to 0.03 eV/Å unless a doubt says otherwise, by our optimiser, in which a learned potential only chooses the next point. Each energy is then a single point with a search for lower electronic states, magnetic ones included. The values in HSE06-D3(BJ), rev-vdW-DF2 and RPBE are such single points on r²SCAN+rVV10's structures, and not those methods' own minima or saddles. RPBE has no dispersion term, so can put a state that dispersion binds, as it does a large adsorbed molecule, far too high. The values on a finer k-mesh are single points on the same structures. VASP 6.6.1 repeated r²SCAN+rVV10's single points, with its own PAW datasets and a cutoff of 600 eV.", "search": "Paths were searched with the potential PET-MAD (PET-MAD-S 1.6, learned from r²SCAN without spin), with D3(BJ) added. From 10 choices of reacting atoms it relaxed 112 poses with the bonds half made, tried to climb from 22 of them to saddles, and drove the bonds from 10 other starts, and found 22 paths, repeats included. The choices were of these sorts: the two halves go to the two atoms of one dimer; the two halves go to neighbouring atoms of two dimers in one row; the two halves go to facing atoms of two dimer rows; the two halves go to opposite ends of two neighbouring dimers. 5 of the lowest paths were then tried in DFT. The record gives one that runs downhill from the gas if there is one, and otherwise the lowest, preferring those without side reactions. Each saddle has a negative curvature in DFT, and was followed down on both sides. A lower path, or another reaction altogether, may exist. Any barrier between the gas and the path's start wasn't searched for in DFT.", "zero_point_terms": "They are harmonic, from the vibrations of 19 atoms at and around the reacting bonds, with all the others held. Each is for r²SCAN+rVV10's own states, and needn't suit a method whose value is between others.", "warnings": "The optimiser's points go through the program's interface for dynamics, which can warn of a trajectory's energy whenever the search jumps to an unrelated structure. A real change of electronic state at a given structure shows against its single point, and is then listed as a doubt."}, "known_errors": ["This sort of step missed our check against measurements. Against 3 measured activation energies of hydrides' and HCl's sticking on Si(001) and Ge(001), with zero-point terms added and the lowest of our mechanisms for each, r²SCAN+rVV10 was off by 0.33 eV on average (98% of their mean size), and too low in each. On the same structures the error was 0.26 eV (77%) in HSE06-D3(BJ), 0.21 eV (62%) in rev-vdW-DF2, 0.19 eV (57%) in RPBE. An apparent activation energy of sticking is only a rough measure of the saddle's energy from the gas.", "In 94 random steps of this kind, a second search with two to four times the tries found a path more than 0.1 eV lower, or one with no barrier, in 6, where barriers averaged 1.0 eV. Six slower ones hadn't ended, and neither search can find a mechanism that wasn't among its routes.", "On our structures, mostly of non-metals, VASP's single points repeated 133 of r²SCAN+rVV10's barriers to 0.008 eV on average (1% of their mean size), and 159 reaction energies to 0.012 eV (1%). A finer k-mesh moved such values by under 0.01 eV on average (under 1%), and by 0.17 eV at most.", "Energies are electronic ones, extrapolated to no smearing, with no zero-point, thermal or entropy terms and no spin–orbit coupling. They hold for this slab and coverage, and the slab's size wasn't varied for this case."], "doubts": ["Some of these results are doubtful; see the notes after them."], "reacting_bonds": {"site_and_mechanism": "the two halves go to the two atoms of one dimer", "bonds_to_form": ["P145–Si12", "Si146–Si11"], "bonds_to_break": ["P145–Si146"]}, "outcome": "One saddle was found on the path.", "values": [{"quantity": "barrier", "definition": "The energy of the saddle less that of the path's start.", "eV": {"r²SCAN+rVV10": 0.41, "HSE06-D3(BJ)": 0.5, "rev-vdW-DF2": 0.41, "RPBE": 0.22, "r²SCAN+rVV10 on a finer k-mesh": 0.41, "r²SCAN+rVV10 in VASP": 0.42}, "agreement": "The slab's 3 methods with dispersion span 0.09 eV, or 22% of r²SCAN+rVV10's value.", "zero_point_term_to_add_eV": {"r²SCAN+rVV10": -0.04}}, {"quantity": "saddle's energy from the gas", "definition": "The energy of the saddle less that of the reactants apart. It's negative where the saddle lies below the gas's level.", "eV": {"r²SCAN+rVV10": -1.31, "HSE06-D3(BJ)": -1.63, "rev-vdW-DF2": -1.22, "RPBE": -0.25, "r²SCAN+rVV10 on a finer k-mesh": -1.31, "r²SCAN+rVV10 in VASP": -1.33}, "agreement": "The slab's 3 methods with dispersion agree on the sign, and span 0.41 eV, or 31% of r²SCAN+rVV10's value. RPBE, without dispersion, has the same sign as r²SCAN+rVV10.", "zero_point_term_to_add_eV": {"r²SCAN+rVV10": 0.02}}, {"quantity": "reverse barrier", "definition": "The energy of the saddle less that of the path's end.", "eV": {"r²SCAN+rVV10": 1.33, "HSE06-D3(BJ)": 1.39, "rev-vdW-DF2": 1.25, "RPBE": 1.09, "r²SCAN+rVV10 on a finer k-mesh": 1.33, "r²SCAN+rVV10 in VASP": 1.35}, "agreement": "The slab's 3 methods with dispersion span 0.14 eV, or 11% of r²SCAN+rVV10's value.", "zero_point_term_to_add_eV": {"r²SCAN+rVV10": -0.02}}, {"quantity": "adsorption energy", "definition": "The energy of the path's start less that of the reactants apart. It's negative where the gas binds. In that state Si12–P145 formed already, though none of the step's bonds has parted. Only places near the reacting sites were searched.", "eV": {"r²SCAN+rVV10": -1.72, "HSE06-D3(BJ)": -2.12, "rev-vdW-DF2": -1.63, "RPBE": -0.47, "r²SCAN+rVV10 on a finer k-mesh": -1.72, "r²SCAN+rVV10 in VASP": -1.74}, "agreement": "The slab's 3 methods with dispersion agree on the sign, and span 0.49 eV, or 28% of r²SCAN+rVV10's value. RPBE, without dispersion, has the same sign as r²SCAN+rVV10.", "zero_point_term_to_add_eV": {"r²SCAN+rVV10": 0.05}}, {"quantity": "reaction energy", "definition": "The energy of the path's end less that of the reactants apart. It's negative where the step releases energy. The product is the minimum in which this path ends, and may not be the lowest.", "eV": {"r²SCAN+rVV10": -2.64, "HSE06-D3(BJ)": -3.02, "rev-vdW-DF2": -2.47, "RPBE": -1.34, "r²SCAN+rVV10 on a finer k-mesh": -2.64, "r²SCAN+rVV10 in VASP": -2.67}, "agreement": "The slab's 3 methods with dispersion agree on the sign, and span 0.55 eV, or 21% of r²SCAN+rVV10's value. RPBE, without dispersion, has the same sign as r²SCAN+rVV10.", "zero_point_term_to_add_eV": {"r²SCAN+rVV10": 0.04}}, {"quantity": "reaction energy to the lowest product found", "definition": "The same equation's energy, to the lowest product of a separate search over sites and conformers, which a learned potential proposed and DFT relaxed. No path to that product was calculated. This case's series take this value. Its route or site, before it relaxed: the two halves go to the two atoms of one dimer. In it Si11 is bonded to P145, Si27, Si23 and Si12; Si12 is bonded to Si146, Si28, Si24 and Si11; P145 is bonded to Si154, Si150 and Si11; Si146 is bonded to H149, H148, H147 and Si12.", "eV": {"r²SCAN+rVV10": -2.82, "HSE06-D3(BJ)": -3.22, "rev-vdW-DF2": -2.67, "RPBE": -1.45, "r²SCAN+rVV10 on a finer k-mesh": -2.82, "r²SCAN+rVV10 in VASP": -2.85}, "agreement": "The slab's 3 methods with dispersion agree on the sign, and span 0.55 eV, or 20% of r²SCAN+rVV10's value. RPBE, without dispersion, has the same sign as r²SCAN+rVV10."}], "rate_constants": {"about": "log₁₀ of rates in s⁻¹ over one saddle at one site, by harmonic transition-state theory. Each takes its method's energies, and r²SCAN+rVV10's quantum vibrations of the atoms that the zero-point terms cover, with those under 50 cm⁻¹ raised to that. The spread is that of the methods with dispersion. It isn't the whole error, since tunnelling, other paths, anharmonic motion and the other atoms' entropy are left out. None is given where a barrier is too low for the theory, or from a molecule that the method binds by under 3kT. They haven't been checked against measurements, and aren't rates of growth or etching.", "tables": [{"of": "From the path's start over the saddle. The molecule can desorb instead, so this doesn't rank gases by how readily they react.", "rates": [{"celsius": 400, "log10_per_second": {"r²SCAN+rVV10": 10.1, "HSE06-D3(BJ)": 9.4, "rev-vdW-DF2": 10.1, "RPBE": 11.5}, "spread_in_decades": 0.7}, {"celsius": 600, "log10_per_second": {"r²SCAN+rVV10": 10.8, "HSE06-D3(BJ)": 10.3, "rev-vdW-DF2": 10.8, "RPBE": 11.9}, "spread_in_decades": 0.5}, {"celsius": 800, "log10_per_second": {"r²SCAN+rVV10": 11.2, "HSE06-D3(BJ)": 10.8, "rev-vdW-DF2": 11.2, "RPBE": 12.1}, "spread_in_decades": 0.4}, {"celsius": 1000, "log10_per_second": {"r²SCAN+rVV10": 11.5, "HSE06-D3(BJ)": 11.1, "rev-vdW-DF2": 11.5, "RPBE": 12.2}, "spread_in_decades": 0.4}]}, {"of": "Backwards from the path's end over the saddle.", "rates": [{"celsius": 400, "log10_per_second": {"r²SCAN+rVV10": 2.8, "HSE06-D3(BJ)": 2.3, "rev-vdW-DF2": 3.4, "RPBE": 4.6}, "spread_in_decades": 1.1}, {"celsius": 600, "log10_per_second": {"r²SCAN+rVV10": 5.0, "HSE06-D3(BJ)": 4.7, "rev-vdW-DF2": 5.5, "RPBE": 6.4}, "spread_in_decades": 0.8}, {"celsius": 800, "log10_per_second": {"r²SCAN+rVV10": 6.5, "HSE06-D3(BJ)": 6.2, "rev-vdW-DF2": 6.9, "RPBE": 7.6}, "spread_in_decades": 0.7}, {"celsius": 1000, "log10_per_second": {"r²SCAN+rVV10": 7.4, "HSE06-D3(BJ)": 7.2, "rev-vdW-DF2": 7.8, "RPBE": 8.4}, "spread_in_decades": 0.6}]}]}, "notes": ["In the potential, 2 of the 22 paths that were found reached the product with no saddle.", "HSE06-D3(BJ)'s values are less sure, since the program warned of the surface before the step, the path's start, the saddle and the path's end (dispersion reference change)."], "states": {"about": "All of these are r²SCAN+rVV10's, unless a key names another method. An atom's number is its place in the cell, and a bonded neighbour is any atom within about 1.3 times the sum of the covalent radii, which at a saddle can be a mere contact. Energies count from the surface before the step, with any arriving gas far away. An imaginary wavenumber is from DFT's curvature along a direction that the optimiser's model gave, so its size is a lower limit. Bader's charges are left out where their basins were doubtful, and on a slab with covalent bonds between like atoms, where their signs can mislead. Löwdin's are on another scale, and are too positive by the electrons that their orbitals miss, as their mean shows. A slab's gap and edges are those of the whole thin slab at its k-points, surface states and underside included, so they aren't the material's own. Those points omit Γ, so they can overstate even the slab's gap, and serve only to compare states. Where a molecule has no bound empty level, its LUMO is a state of its box. The dipole is the whole cell's, and is positive where its positive end is on top.", "in_order": [{"state": "the surface before the step", "is": "a minimum", "bonded_neighbours_Å": {"Si11": "Si12 2.34, Si23 2.39, Si27 2.39", "Si12": "Si24 2.33, Si28 2.33, Si11 2.34"}, "loewdin_charges_e": {"Si11": -0.12, "Si12": 0.24, "mean of all atoms": 0.04}, "gap_eV": {"r²SCAN+rVV10": 0.58, "HSE06-D3(BJ)": 0.96}, "band_edges_from_the_vacuum_eV": {"r²SCAN+rVV10": {"highest_filled": -5.34, "lowest_empty": -4.76}, "HSE06-D3(BJ)": {"highest_filled": -5.51, "lowest_empty": -4.55}}, "dipole_e_Å": -0.33}, {"state": "the arriving gas", "is": "a molecule of Si₃PH₉", "lengths_Å": {"P145–Si146": 2.25}, "bonded_neighbours_Å": {"P145": "Si146 2.25, Si154 2.25, Si150 2.25", "Si146": "H149 1.48, H147 1.48, H148 1.49, P145 2.25"}, "loewdin_charges_e": {"P145": -0.25, "Si146": 0.53, "mean of all atoms": 0.05}, "homo_lumo_gap_eV": {"r²SCAN+rVV10": 5.89, "HSE06-D3(BJ)": 6.32}}, {"state": "the path's start", "is": "a minimum", "energy_eV": -1.72, "lengths_Å": {"P145–Si12": 2.35, "Si146–Si11": 3.83, "P145–Si146": 2.26}, "bonded_neighbours_Å": {"Si11": "Si27 2.40, Si23 2.40, Si12 2.45", "Si12": "P145 2.35, Si24 2.36, Si28 2.36, Si11 2.45", "P145": "Si146 2.26, Si154 2.28, Si150 2.28, Si12 2.35", "Si146": "H147 1.48, H149 1.48, H148 1.49, P145 2.26"}, "loewdin_charges_e": {"Si11": -0.2, "Si12": 0.12, "P145": -0.04, "Si146": 0.54, "mean of all atoms": 0.04}, "gap_eV": {"r²SCAN+rVV10": 0.55, "HSE06-D3(BJ)": 0.93}, "dipole_e_Å": 0.43}, {"state": "the saddle", "is": "a saddle", "energy_eV": -1.31, "lengths_Å": {"P145–Si12": 2.27, "Si146–Si11": 2.63, "P145–Si146": 2.52}, "angles_deg": {"Si146–P145–Si12": 101, "P145–Si146–Si11": 76}, "imaginary_wavenumber_per_cm": 205, "bonded_neighbours_Å": {"Si11": "Si23 2.37, Si27 2.38, Si12 2.39, Si146 2.63", "Si12": "P145 2.27, Si28 2.35, Si24 2.35, Si11 2.39", "P145": "Si150 2.25, Si12 2.27, Si154 2.27, Si146 2.52", "Si146": "H149 1.50, H147 1.50, H148 1.50, P145 2.52, Si11 2.63"}, "loewdin_charges_e": {"Si11": -0.05, "Si12": 0.1, "P145": -0.09, "Si146": 0.45, "mean of all atoms": 0.04}, "gap_eV": {"r²SCAN+rVV10": 0.61, "HSE06-D3(BJ)": 1.0}, "dipole_e_Å": 0.0}, {"state": "the path's end", "is": "a minimum", "energy_eV": -2.64, "lengths_Å": {"P145–Si12": 2.28, "Si146–Si11": 2.34, "P145–Si146": 4.06}, "bonded_neighbours_Å": {"Si11": "Si146 2.34, Si23 2.36, Si27 2.36, Si12 2.42", "Si12": "P145 2.28, Si24 2.37, Si28 2.37, Si11 2.42", "P145": "Si150 2.26, Si154 2.26, Si12 2.28", "Si146": "H148 1.48, H147 1.48, H149 1.49, Si11 2.34"}, "loewdin_charges_e": {"Si11": 0.03, "Si12": 0.15, "P145": -0.24, "Si146": 0.42, "mean of all atoms": 0.04}, "gap_eV": {"r²SCAN+rVV10": 0.62, "HSE06-D3(BJ)": 1.0}, "dipole_e_Å": -0.22}]}, "structures": {"about": "Positions in Å of the reacting groups and the atoms that hold them, with the vacuum along +z. The slab is periodic in its plane, so two bonded atoms may be printed a cell apart. The minima and saddles are r²SCAN+rVV10's.", "the path's start": "Si11 8.35 7.69 15.33; Si12 10.75 7.69 14.84; Si23 7.81 5.90 13.82; Si24 11.41 5.69 13.77; Si27 7.81 9.47 13.82; Si28 11.41 9.68 13.77; P145 11.86 7.68 16.91; Si146 10.36 7.67 18.60; H147 9.55 6.44 18.47; H148 11.15 7.65 19.85; H149 9.55 8.91 18.51; Si150 13.16 9.49 17.42; H151 13.68 10.10 16.18; H152 12.29 10.42 18.18; H153 14.25 8.97 18.28; Si154 13.15 5.87 17.42; H155 14.23 6.39 18.29; H156 12.29 4.94 18.17; H157 13.69 5.27 16.18", "the saddle": "Si11 8.47 7.65 15.09; Si12 10.84 7.68 14.83; Si23 7.80 5.83 13.75; Si24 11.42 5.67 13.76; Si27 7.78 9.54 13.81; Si28 11.43 9.70 13.80; P145 10.94 7.31 17.07; Si146 8.53 6.74 17.56; H147 8.16 5.41 16.98; H148 9.07 6.36 18.91; H149 7.35 7.56 17.99; Si150 11.17 9.17 18.31; H151 12.43 9.88 17.98; H152 9.99 10.03 18.10; H153 11.21 8.68 19.71; Si154 12.70 6.07 17.78; H155 13.56 6.95 18.61; H156 12.18 4.95 18.60; H157 13.45 5.60 16.60", "the path's end": "Si11 8.49 7.69 15.03; Si12 10.91 7.69 15.02; Si23 7.80 5.82 13.75; Si24 11.42 5.72 13.80; Si27 7.80 9.55 13.75; Si28 11.42 9.65 13.80; P145 11.57 7.69 17.20; Si146 7.52 7.68 17.15; H147 7.91 6.47 17.90; H148 7.92 8.90 17.90; H149 6.04 7.69 16.98; Si150 13.03 9.40 17.37; H151 13.60 9.85 16.07; H152 12.34 10.55 18.00; H153 14.14 8.96 18.26; Si154 13.03 5.97 17.37; H155 14.14 6.42 18.25; H156 12.34 4.83 18.00; H157 13.60 5.52 16.07"}, "notes_on_the_results": {"doubts": ["The program warned of the lowest product in HSE06-D3(BJ) (dispersion reference change).", "Another proposed path, which might be lower, came to nothing in DFT. It reacted in another way first."]}, "run_times": ["relaxations with the learned potential PET-MAD and D3(BJ) (144 atoms): 34 s on 8 vCPUs (AMD EPYC).", "r²SCAN+rVV10 relaxation in our DFT code, with the learned potential PET-MAD choosing the steps, 13 runs (144 to 157 atoms): 44 to 792 s each on 16 vCPUs (AMD EPYC, AMD EPYC 9755, Intel Xeon).", "r²SCAN+rVV10 single point in our DFT code, with a search for lower electronic states, 16 runs (144 to 157 atoms): 110 to 365 s each on 16 vCPUs (AMD EPYC, Intel Xeon, Intel Xeon 6975P-C).", "search for the step's paths with the learned potential PET-MAD and D3(BJ) (157 atoms): 4,524 s on 16 vCPUs (AMD EPYC).", "r²SCAN+rVV10 relaxation of a molecule in our DFT code, with the learned potential PET-MAD choosing the steps (13 atoms): 33 s on 8 vCPUs (AMD EPYC).", "r²SCAN+rVV10 single point of a molecule in our DFT code, with a search for lower electronic states, 2 runs (13 atoms): 25 to 71 s each on 8 vCPUs (AMD EPYC, Intel Xeon).", "r²SCAN+rVV10 search for saddles and their ends in our DFT code, with the learned potential PET-MAD choosing the steps (157 atoms): 4,605 s on 16 vCPUs (AMD EPYC).", "rev-vdW-DF2 single point of a molecule in our DFT code, with a search for lower electronic states (13 atoms): 19 s on 8 vCPUs (AMD EPYC).", "RPBE single point of a molecule in our DFT code, with a search for lower electronic states (13 atoms): 13 s on 8 vCPUs (AMD EPYC).", "HSE06-D3(BJ) single point of a molecule in our DFT code, with a search for lower electronic states (13 atoms): 27 s on 8 vCPUs (AMD EPYC).", "rev-vdW-DF2 single point in our DFT code, with a search for lower electronic states, 2 runs (144 to 157 atoms): 59 to 91 s each on 16 vCPUs (AMD EPYC).", "RPBE single point in our DFT code, with a search for lower electronic states, 2 runs (144 to 157 atoms): 51 to 67 s each on 16 vCPUs (AMD EPYC).", "HSE06-D3(BJ) single point in our DFT code, with a search for lower electronic states (144 atoms): 22 s on one H200.", "r²SCAN+rVV10 single point in our DFT code, with a search for lower electronic states, 2 runs (144 to 157 atoms): 317 to 617 s each on 32 vCPUs (AMD EPYC, AMD EPYC 9755).", "rev-vdW-DF2 single points on 3 structures in our DFT code, with a search for lower electronic states (157 atoms): 587 s on 16 vCPUs (Intel Xeon).", "RPBE single points on 3 structures in our DFT code, with a search for lower electronic states (157 atoms): 176 s on 16 vCPUs (AMD EPYC).", "HSE06-D3(BJ) single points on 3 structures in our DFT code, with a search for lower electronic states (157 atoms): 1,969 s on 16 vCPUs (AMD EPYC).", "r²SCAN+rVV10 single points on 3 structures in our DFT code, with a search for lower electronic states (157 atoms): 1,081 s on 32 vCPUs (Intel Xeon).", "r²SCAN+rVV10 force constants by finite differences in our DFT code, 4 runs (144 to 157 atoms): 368 to 3,775 s each on 16 vCPUs (AMD EPYC, Intel Xeon).", "r²SCAN+rVV10 force constants by finite differences in our DFT code (13 atoms): 356 s on 8 vCPUs (AMD EPYC).", "search for the lowest product with the learned potential PET-MAD and D3(BJ) (157 atoms): 529 s on 16 vCPUs (AMD EPYC).", "HSE06-D3(BJ) single point in our DFT code, with a search for lower electronic states (157 atoms): 543 s on 16 vCPUs (AMD EPYC)."]}